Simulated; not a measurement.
{"property": "hyperfine couplings of a paramagnetic defect, as ESR and ENDOR would see them", "host": "β-Ga₂O₃", "formula": "Ga2O3", "defect": "Zn on a site of Ga", "symbol": "Zn_Ga", "charge": 0, "spin_S": "1/2", "lies_on": "site 1 of Ga's 2 kinds (4 O at a mean 1.84 Å in the crystal)", "method": "Every coupling is calculated by DFT, and not measured, in the plane-wave PAW program VASP 6.6.1 (a patched build), with the tensors as in Szász, Hornos, Marsman and Gali (Phys. Rev. B 88, 075202). Each is under its method's name: the screened hybrid HSE06; DD-PBE0, an unscreened hybrid with a share of 1/ε∞ = 0.265 of exact exchange (with ε∞ from r²SCAN in our DFT code); the meta-GGA r²SCAN; or the GGA PBEsol. With less exact exchange a trapped carrier tends to spread further. The cell has 170 sites, on r²SCAN's lattice from our DFT code, with the Γ point alone, a cutoff of 405 eV and the PAW files Ga_d_GW, O and Zn_GW. The starting structure and the spin came from an earlier search over sites, shapes and spins, in r²SCAN and HSE06 in our DFT code. HSE06 relaxed it at that spin, aiming at forces under 0.05 eV/Å. Each method was then made self-consistent at that one structure and spin, from HSE06's orbitals. The contact term includes VASP's perturbative term for the core's polarisation at O, which VASP finds with a GGA's potential in every method. It leaves out the frozen core's polarisation at Ga and Zn. The calculation is scalar-relativistic, with no spin–orbit coupling, and so has no g shift and no orbital term. It has no vibrations either. Nuclear spins, moments and abundances are from EasySpin's table, after Stone (IAEA INDC(NDS)-0658 and 0650). For Zn the quadrupole moment is from Stone's later table (INDC(NDS)-0833).", "lab_check": "For nuclei other than transition-metal guests' own, the method passed its check against 73 measured couplings of 45 centres: HSE06's median error in a coupling's size was 7%, with 65 within 30%. DD-PBE0's was 7%, r²SCAN's 10% and PBEsol's 19%. HSE06's median error in 16 measured quadrupole couplings' sizes was 8%, and 58 of 71 centres had the point group of their source's model. Signs weren't checked, and many of the measured values were read from abstracts or from others' tables. Another 8 measured centres have no finished calculation.", "known_error": "In tests in HSE06 on a few centres, the largest coupling of the atom with the most spin changed by up to 7% in a cell twice as large (5 centres, in SiC, AlN, Si₃N₄ and HfO₂), by up to 3% with a higher cutoff and finer grids (9 centres), and by under 1% when relaxed further (10). In the first two of those tests, weaker couplings changed by up to 11% and 6%. All of those were at the Γ point. For five more centres in smaller cells of InGaZnO₄, In₂O₃ and ZnO, three of them at a mean-value point, the higher cutoff and finer grids changed none by over 4%. In narrower gaps the spin reaches further, and the errors are larger: for Se⁺ in Si, in PBEsol, 512 sites on a mesh changed the nearest Si's coupling by about 20%, and a weaker one by over a factor of two. Each PAW file was tested on a few small radicals or free ions, against all-electron X2C in PySCF in the same functional, with the coupling's operator by our own code. Each isotope below has VASP's error in a for the worst test with s-like spin, and for the worst with pure p or d spin, whose a comes from polarisation alone, where there was such a test. Those errors are percentages of the all-electron HSE06 value, and a positive one lies on the side away from zero. With p or d spin, much of r²SCAN's and PBEsol's difference from HSE06 in a is this error in the core's treatment, so b and the atoms' spins compare the functionals more fairly. The field gradients weren't tested in that way. Quadrupole couplings of B, Zn, Ga, Ge and In may be somewhat off. Searching 61 defects again, with three times the random moves, found a lower state at 7 of their 183 stable charges (4%).", "definitions": "Couplings are for H = S·A·I, with the state's whole spin S, and include the sign of the isotope's magnetic moment. The isotropic part a is the contact term. The axial part b is half of the dipolar principal value of largest size, so an axial tensor has a + 2b along its axis and a − b across it. At g = 2, 28.0 MHz splits a line by 1 mT. Vzz is the electric field gradient's principal value of largest size, and η is |Vxx − Vyy|/|Vzz|. In the methods other than HSE06, b and Vzz are from the principal values whose axes lie nearest to HSE06's. An atom's spin is the net spin, in electrons, of all the space that is nearer to it than to any other atom, so a vacancy's is shared among its neighbours. The parts by angular momentum are those within its PAW sphere, which misses much of a diffuse orbital and can take in some of a neighbour's. Places are in Å from the defect's middle. They and the axes are in the Cartesian frame of the primitive cell below. A small v is a vacancy.", "structure_in_HSE06": {"in_words": "One Zn lies on a 4-fold site of Ga, with 4 O at 1.89 to 2.02 Å.", "atoms_as_element_x_y_z_spin": ["Zn 0.00 0.00 0.00 0.01", "O 1.01 -1.59 0.09 0.02", "O 1.01 1.59 0.10 0.02", "O -1.46 0.00 1.22 0.00", "O -0.44 0.00 -1.97 0.87"]}, "spin_on_all_atoms_by_element": {"HSE06": {"Ga": -0.02, "O": 1.0, "Zn": 0.01}, "DD-PBE0": {"Ga": -0.02, "O": 1.0, "Zn": 0.01}, "r²SCAN": {"Ga": -0.02, "O": 0.98, "Zn": 0.04}, "PBEsol": {"Ga": -0.01, "O": 0.97, "Zn": 0.04}}, "isotopes": {"⁶⁷Zn": {"I": "5/2", "γ/2π_MHz/T": 2.669, "Q_barn": 0.122, "natural_abundance_percent": 4.1, "tests_on_radicals": {"with s-like spin": {"all_electron_a_in_HSE06_MHz": 577, "VASP's_error_percent": {"HSE06": -2, "r²SCAN": -1, "PBEsol": 0}}, "VASP's_error_in_b_in_HSE06_percent": 3}}, "¹⁷O": {"I": "5/2", "γ/2π_MHz/T": -5.774, "Q_barn": -0.0256, "natural_abundance_percent": 0.038, "tests_on_radicals": {"with s-like spin": {"all_electron_a_in_HSE06_MHz": -275, "VASP's_error_percent": {"HSE06": 3, "r²SCAN": 15, "PBEsol": 6}}, "with pure p spin": {"all_electron_a_in_HSE06_MHz": -58.8, "VASP's_error_percent": {"HSE06": 5, "r²SCAN": 69, "PBEsol": 19}}, "VASP's_error_in_b_in_HSE06_percent": 2}}, "⁶⁹Ga": {"I": "3/2", "γ/2π_MHz/T": 10.248, "Q_barn": 0.171, "natural_abundance_percent": 60.108, "tests_on_radicals": {"with s-like spin": {"all_electron_a_in_HSE06_MHz": 1783, "VASP's_error_percent": {"HSE06": -1, "r²SCAN": -3, "PBEsol": 0}}, "with pure p spin": {"all_electron_a_in_HSE06_MHz": -310, "VASP's_error_percent": {"HSE06": 22, "r²SCAN": 31, "PBEsol": 5}}, "VASP's_error_in_b_in_HSE06_percent": -2}}}, "about_the_shells": "No symmetry was imposed on the runs. The approximate point group has those of the crystal's operations that keep the nearby atoms within 0.07 Å (0.2 Å in a flexible network, if its bonds match), and the main spins and their couplings within 15%, in HSE06 or on a mesh if one was run. Spins and tensors are averaged over it, since the supercell and its k-point often have less symmetry than the defect. Where they split like nuclei by more than that, the group found is too low. A shell is the nuclei of one element that lie about as far from the defect's middle and whose principal values match within about 5% of the largest, by symmetry or by chance. Its values are their mean, and its place, neighbours and axis are those of one of them. Only the defect's own atoms, those with the most spin and the most strongly coupled are given, and none that lies nearly as close to the defect's image in the next cell. The values are for one frozen structure, whose spin can be gathered on fewer atoms than ESR finds. A real centre that hops or tunnels between like distortions shows their average, and one on another of the host's sites may differ.", "approximate_point_group": "Cs", "shells": [{"nucleus": "⁶⁷Zn", "count": 1, "role": "the defect's own", "place_Å": "0.00 0.00 0.00", "from_the_nearest_atom_with_the_most_spin_Å": 2.02, "neighbours": "4 O at 1.89 to 2.02 Å", "spin_on_each_atom": {"HSE06": 0.015, "DD-PBE0": 0.013, "r²SCAN": 0.036, "PBEsol": 0.041}, "spin_in_its_sphere_in_HSE06": {"s": -0.005, "p": -0.005, "d": 0.024}, "isotropic_a_MHz": {"HSE06": -18.4, "DD-PBE0": -17.9, "r²SCAN": -24.0, "PBEsol": -17.5}, "axial_b_MHz": {"HSE06": 3.0, "DD-PBE0": 2.87, "r²SCAN": 4.84, "PBEsol": 4.6}, "principal_values_in_HSE06_MHz": [-21.9, -20.9, -12.4], "axis_of_b_in_HSE06": "-0.24 0.00 0.97", "quadrupole_coupling_eQVzz/h_MHz": {"HSE06": 22.3, "DD-PBE0": 22.5, "r²SCAN": 21.3, "PBEsol": 18.3}, "η_in_HSE06": 0.26}, {"nucleus": "¹⁷O", "count": 1, "role": "the one with the most spin in HSE06", "place_Å": "-0.44 0.00 -1.97", "neighbours": "1 Zn at 2.02 Å and 2 Ga at 2.04 to 2.05 Å", "spin_on_each_atom": {"HSE06": 0.873, "DD-PBE0": 0.883, "r²SCAN": 0.747, "PBEsol": 0.556}, "spin_in_its_sphere_in_HSE06": {"s": 0.013, "p": 0.696}, "isotropic_a_MHz": {"HSE06": -52.1, "DD-PBE0": -53.4, "r²SCAN": -93.7, "PBEsol": -23.1}, "core's_part_of_a_in_HSE06_MHz": 111, "axial_b_MHz": {"HSE06": -129, "DD-PBE0": -130, "r²SCAN": -112, "PBEsol": -80.2}, "principal_values_in_HSE06_MHz": [-310, 77.0, 76.4], "axis_of_b_in_HSE06": "0.99 0.00 0.11", "quadrupole_coupling_eQVzz/h_MHz": {"HSE06": -13.7, "DD-PBE0": -13.9, "r²SCAN": -11.2, "PBEsol": -6.52}, "η_in_HSE06": 0.02}, {"nucleus": "⁶⁹Ga", "count": 2, "place_Å": "-0.13 1.60 -3.21", "from_the_nearest_atom_with_the_most_spin_Å": 2.05, "neighbours": "6 O at 1.92 to 2.08 Å", "spin_on_each_atom": {"HSE06": -0.006, "DD-PBE0": -0.006, "r²SCAN": -0.007, "PBEsol": -0.005}, "spin_in_its_sphere_in_HSE06": {"s": -0.003, "p": -0.006, "d": -0.001}, "isotropic_a_MHz": {"HSE06": -51.3, "DD-PBE0": -50.8, "r²SCAN": -51.0, "PBEsol": -49.7}, "axial_b_MHz": {"HSE06": -0.62, "DD-PBE0": -0.62, "r²SCAN": -0.9, "PBEsol": -0.6}, "principal_values_in_HSE06_MHz": [-52.5, -51.1, -50.2], "axis_of_b_in_HSE06": "-0.16 -0.69 0.70", "quadrupole_coupling_eQVzz/h_MHz": {"HSE06": 14.3, "DD-PBE0": 14.5, "r²SCAN": 12.4, "PBEsol": 10.8}, "η_in_HSE06": 0.61}, {"nucleus": "¹⁷O", "count": 2, "place_Å": "1.75 -1.51 -2.78", "from_the_nearest_atom_with_the_most_spin_Å": 2.78, "neighbours": "3 Ga at 1.84 to 1.92 Å", "spin_on_each_atom": {"HSE06": 0.02, "DD-PBE0": 0.019, "r²SCAN": 0.024, "PBEsol": 0.032}, "spin_in_its_sphere_in_HSE06": {"s": 0.001, "p": 0.018}, "isotropic_a_MHz": {"HSE06": -2.68, "DD-PBE0": -2.9, "r²SCAN": -2.34, "PBEsol": -0.6}, "core's_part_of_a_in_HSE06_MHz": 3.0, "axial_b_MHz": {"HSE06": -3.97, "DD-PBE0": -3.85, "r²SCAN": -4.54, "PBEsol": -5.28}, "principal_values_in_HSE06_MHz": [-10.6, 1.32, 1.25], "axis_of_b_in_HSE06": "0.71 -0.48 -0.51", "quadrupole_coupling_eQVzz/h_MHz": {"HSE06": 6.87, "DD-PBE0": 6.87, "r²SCAN": 6.62, "PBEsol": 6.45}, "η_in_HSE06": 0.11}, {"nucleus": "⁶⁹Ga", "count": 2, "place_Å": "2.74 -3.04 -2.49", "from_the_nearest_atom_with_the_most_spin_Å": 4.43, "neighbours": "4 O at 1.83 to 1.87 Å", "spin_on_each_atom": {"HSE06": 0.001, "DD-PBE0": 0.001, "r²SCAN": 0.0, "PBEsol": 0.0}, "spin_in_its_sphere_in_HSE06": {"p": 0.001, "d": 0.001}, "isotropic_a_MHz": {"HSE06": -3.19, "DD-PBE0": -2.79, "r²SCAN": -5.93, "PBEsol": -5.73}, "axial_b_MHz": {"HSE06": 0.76, "DD-PBE0": 0.75, "r²SCAN": 0.73, "PBEsol": 0.63}, "principal_values_in_HSE06_MHz": [-4.1, -3.81, -1.67], "axis_of_b_in_HSE06": "-0.54 0.82 -0.20", "quadrupole_coupling_eQVzz/h_MHz": {"HSE06": -15.2, "DD-PBE0": -15.3, "r²SCAN": -14.7, "PBEsol": -14.5}, "η_in_HSE06": 0.87}, {"nucleus": "⁶⁹Ga", "count": 2, "place_Å": "-1.89 3.05 -5.24", "from_the_nearest_atom_with_the_most_spin_Å": 4.7, "neighbours": "6 O at 1.93 to 2.14 Å", "spin_on_each_atom": {"HSE06": 0.0, "DD-PBE0": 0.0, "r²SCAN": 0.0, "PBEsol": 0.0}, "isotropic_a_MHz": {"HSE06": -3.62, "DD-PBE0": -3.4, "r²SCAN": -5.37, "PBEsol": -4.88}, "axial_b_MHz": {"HSE06": 0.31, "DD-PBE0": 0.31, "r²SCAN": 0.38, "PBEsol": 0.38}, "principal_values_in_HSE06_MHz": [-3.96, -3.9, -2.99], "axis_of_b_in_HSE06": "0.05 -0.65 0.76", "quadrupole_coupling_eQVzz/h_MHz": {"HSE06": 13.0, "DD-PBE0": 13.0, "r²SCAN": 12.5, "PBEsol": 12.2}, "η_in_HSE06": 0.11}, {"nucleus": "⁶⁹Ga", "count": 1, "place_Å": "-3.26 0.00 0.45", "from_the_nearest_atom_with_the_most_spin_Å": 3.71, "neighbours": "6 O at 1.94 to 2.09 Å", "spin_on_each_atom": {"HSE06": 0.0, "DD-PBE0": 0.0, "r²SCAN": 0.0, "PBEsol": 0.0}, "isotropic_a_MHz": {"HSE06": -3.35, "DD-PBE0": -3.09, "r²SCAN": -6.64, "PBEsol": -7.2}, "axial_b_MHz": {"HSE06": 0.33, "DD-PBE0": 0.33, "r²SCAN": 0.3, "PBEsol": 0.05}, "principal_values_in_HSE06_MHz": [-3.82, -3.53, -2.7], "axis_of_b_in_HSE06": "0.74 0.00 -0.68", "quadrupole_coupling_eQVzz/h_MHz": {"HSE06": 13.6, "DD-PBE0": 13.7, "r²SCAN": 13.0, "PBEsol": 12.9}, "η_in_HSE06": 0.77}, {"nucleus": "⁶⁹Ga", "count": 2, "place_Å": "2.86 -1.53 0.42", "from_the_nearest_atom_with_the_most_spin_Å": 4.35, "neighbours": "6 O at 1.88 to 2.10 Å", "spin_on_each_atom": {"HSE06": 0.0, "DD-PBE0": 0.0, "r²SCAN": 0.0, "PBEsol": 0.0}, "isotropic_a_MHz": {"HSE06": -3.38, "DD-PBE0": -3.19, "r²SCAN": -6.51, "PBEsol": -7.38}, "axial_b_MHz": {"HSE06": 0.28, "DD-PBE0": 0.26, "r²SCAN": 0.59, "PBEsol": 0.74}, "principal_values_in_HSE06_MHz": [-3.76, -3.56, -2.81], "axis_of_b_in_HSE06": "0.94 -0.17 0.28", "quadrupole_coupling_eQVzz/h_MHz": {"HSE06": 16.4, "DD-PBE0": 16.5, "r²SCAN": 15.6, "PBEsol": 15.4}, "η_in_HSE06": 0.99}], "agreement_between_methods": {"about": "Each is against HSE06. The overlap is 1 − Σ|s − s′|/Σ(|s| + |s′|) over all atoms, and is 1 where their spins are the same. The counts and the mean are over the shells above that have a principal value of 5 MHz or more in HSE06, and the mean is of the changes' sizes, in the principal value whose axis lies nearest to that of HSE06's largest. DD-PBE0 has nearly HSE06's share of exact exchange in this host, so their agreement is little test.", "DD-PBE0": {"overlap_of_the_atoms'_spins": 0.99, "shells_with_the_same_sign_of_a": "4 of 4", "same_strongest_shell": true, "mean_change_in_the_largest_principal_value_percent": 1}, "r²SCAN": {"overlap_of_the_atoms'_spins": 0.88, "shells_with_the_same_sign_of_a": "4 of 4", "same_strongest_shell": true, "mean_change_in_the_largest_principal_value_percent": 13}, "PBEsol": {"overlap_of_the_atoms'_spins": 0.69, "shells_with_the_same_sign_of_a": "4 of 4", "same_strongest_shell": true, "mean_change_in_the_largest_principal_value_percent": 15}}, "host_crystal": {"space_group": "C2/m", "primitive_cell_Å": ["0.0000 3.0398 0.0000", "-1.3888 0.0000 5.6410", "6.1283 -1.5199 0.0022"], "supercell_matrix": [[-2, -2, -1], [-4, 1, 0], [1, -1, -2]], "nearest_image_Å": 12.6}, "run_times": ["a rough start in PBEsol or PBEsol+U, an HSE06 relaxation, and the couplings in HSE06 and then in the three other methods, in VASP (170 atoms): 5,720 s on 32 vCPUs (AMD EPYC)."]}